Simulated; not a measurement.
{"formula": "Ag2HgCdF8", "space_group": "F222", "property": "Bader charges", "method": {"name": "r²SCAN, with Bader's analysis of the density", "program": "our DFT code", "known_error": "In our tests on over 100 crystals, our DFT code's and VASP's mean charges of an element differed by 0.01 e in the median, and by about 0.3 e at most, in perchlorates, where our DFT code's match a calculation with all the electrons."}, "notes": ["A Bader charge is not an oxidation state: in a salt it's usually smaller, and in an alloy it also counts how the atoms share the space.", "Our own script averages the atoms' charges, and gives any maximum of the density on a bond between two like atoms of a non-metal or metalloid to those atoms.", "The values leave out spin–orbit coupling.", "The remaining notes are on the crystal's structure and ground state.", "r²SCAN can choose the wrong magnetic order, or give one to a crystal that really has none."], "caution": "The crystal's structure or ground state is in some doubt; see the notes after the results.", "values": {"mean_charges_e": {"Ag": 1.28, "Hg": 1.39, "Cd": 1.55, "F": -0.69}, "mean_basin_volumes_Å3": {"Ag": 15.0, "Hg": 17.1, "Cd": 13.8, "F": 12.9}}, "structure": {"cell": {"a": 7.206, "b": 8.323, "c": 10.939}, "sites": [["Ag", "4a", 0, 0, 0], ["Ag", "4c", 0.25, 0.25, 0.25], ["Hg", "4d", 0.25, 0.25, 0.75], ["Cd", "4b", 0, 0, 0.5], ["F", "16k", 0.0277, 0.2243, 0.3754], ["F", "16k", 0.228, 0.0231, 0.8787]], "relaxed_in": "r²SCAN", "starting_structure": "a calculated one from the Alexandria database"}, "ground_state": {"method": "r²SCAN", "program": "our DFT code", "energy_above_hull_meV_per_atom": 23, "magnetic_order": "ferromagnetic", "kind_of_order_is_decided_in_this_method": false}, "notes_on_the_results": {"notes": ["The remaining notes are on the crystal's structure and ground state.", "The magnetic order is undecided, since the lowest states are too close to rank with confidence.", "The gap depends on the order: in r²SCAN and on the same k-points, another state, with opposed spins and no net moment, has a gap that is 0.15 eV wider.", "Without a U, the gap in r²SCAN of a compound with moments on an open d shell can be several times too narrow."]}, "run_times": {"this_property": ["Our DFT code, r²SCAN single point with Bader charges (12 atoms, 256 k-points, spin-polarised): 82 s on 4 vCPUs (AMD EPYC)."]}}